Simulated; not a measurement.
{"material": "amorphous Mg₀.₉P₀.₁O₁.₁₅ on GaN", "family": "amorphous insulators on GaN and silicon carbide", "design": {"channel": "GaN", "host": "Mg", "guest": "P", "share": 0.1, "nitrogen": 0}, "what": "band alignment of amorphous Mg₀.₉P₀.₁O₁.₁₅ on GaN(0001)", "method": "The line-up is the mean of 10 stacks in r²SCAN, and the insulator's edges are the median of 6 vibrating cells in dielectric-dependent PBE0. All were quenched with the learned potential PET-MAD. The channel's edges are HSE06's, with spin–orbit coupling. The code is our DFT code, but for the channel's lattice and spin–orbit shift and the permittivity, which are VASP's. The interfaces are abrupt, with no interlayer. A stack has a gap if r²SCAN gives it over 0.3 eV at its one k-point. The others are averaged in, and the barriers are unsound if they are the majority. The optical permittivity is from r²SCAN in VASP.", "check_against_measurements": {"summary": "Barriers for holes were compared with 18 photoemission values from three groups, mostly of simple oxides on GaN. A change of insulator within one group's values was 0.63 eV off, against 1.03 eV for predicting no change, but among the metal oxides alone it was hardly better than predicting no change. Barriers for electrons failed the same check (1.6 eV off, no better than no change), and oxynitrides, the interface's own dipole and the other properties are unchecked.", "properties": {"barrier for holes": {"bar": "missed, with an error in a change of 0.63 eV, where 0.5 was allowed and predicting no change gives 1.03", "least_change_taken_as_resolved": "0.65 eV"}}, "failed": {"barrier for electrons": "an error in a change of 1.63 eV, against a bar of 0.50 and 1.60 for predicting no change"}}, "known_limit": "Against 12 measured cases on GaN and SiC, ten of this method's conduction edges were within about 0.8 eV, as often high as low. MgO's was about 3 eV too low, and that of an oxide of Al and Ti 1.5 eV too high. So a change in the barrier for electrons between insulators was no better than predicting none.", "caveats": ["By our own rule, a cell is partly crystallised if its cations' strongest Bragg peak is over half a perfect crystal's. Glassy ones have 0.15 to 0.4 of it, and some lie between.", "The hybrid's gaps of these glasses can miss those of real films by about 2 eV either way. Silica's is 9.9 eV against a measured 8.9 (Afanas'ev and Stesmans, 2000), and MgO's barriers on GaN are 2.3 eV for holes and 0.1 for electrons, against a measured 1.2 and 2.8 (Supardan and colleagues, 2019)."], "why_null": "On GaN, this method put the conduction edge about 3 eV too low for MgO, and 1.5 eV too high for an oxide of Al and Ti, so it gives no barrier for electrons for insulators like those.", "against_photoemission": "This very pair wasn't compared. In the check's MgO on GaN, the insulator's conduction edge over the channel's valence edge is 2.91 eV below one group's measured value, and the barrier for holes is 1.12 eV above one group's measured value. This design may miss by another amount.", "percent_of_stacks_with_a_gap": 100.0, "channel_gap_ev": 3.154, "values": {"electron_barrier_ev": null, "hole_barrier_ev": 1.97, "insulator_gap_ev": 6.278, "density_g_cm3": 2.793, "optical_permittivity": 2.703}, "standard_errors_of_sampling": {"electron_barrier_ev": null, "hole_barrier_ev": 0.207, "insulator_gap_ev": 0.11, "density_g_cm3": 0.024, "optical_permittivity": 0.012}, "partly_crystallised_but_counted_with_the_rest": {"stacks": "0 of 10", "cells_of_the_glass": "0 of 6"}, "definitions": "The barrier for holes is the channel's valence edge less the insulator's, and that for electrons is the insulator's conduction edge less the channel's. By our own rule, the glass's valence edge passes over one filled level for every 20 anions, which in oxides usually puts it 0.2 to 0.7 eV under the highest, and with nitrogen can put it further. Its conduction edge passes over up to as many empty levels that are spread over fewer than ten atoms.", "run_times": ["r²SCAN and HSE06 on the channel's crystal in our DFT code (4 atoms): 11 s on 16 vCPUs (Intel Xeon).", "melt, quench and vibrations of the glass with PET-MAD, 6 runs (129 atoms): 1,423 to 2,950 s each on 4 vCPUs (AMD EPYC, Intel Xeon).", "r²SCAN relaxation of the glass in our DFT code, 6 runs (129 atoms): 160 to 413 s each on 16 vCPUs (Intel Xeon).", "levels of the glass in our DFT code, once with HSE06 and twice with dielectric-dependent PBE0, 6 runs (129 atoms): 601 to 779 s each on 16 vCPUs (Intel Xeon).", "melt and quench of the insulator on the channel with PET-MAD, 10 runs (310 atoms): 1,066 to 3,032 s each on 16 vCPUs (AMD EPYC, Intel Xeon).", "r²SCAN relaxation of the stack in our DFT code, 10 runs (400 atoms): 438 to 1,544 s each on 16 vCPUs (Intel Xeon)."]}